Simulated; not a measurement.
{"formula": "Cs2LaTa6O3Br15", "space_group": "P-31c", "property": "electric field gradients and quadrupole couplings", "method": {"name": "r²SCAN+rVV10", "program": "dft", "known_error": "In our tests on 74 crystals, 83 quadrupole couplings of various elements lay typically 10% from the measured ones, and within 25% four times in five, though small ones can be far off."}, "notes": ["The gradients are for atoms at rest. Vzz is the tensor's principal value of largest size. A coupling is the size of eQVzz/h, for the isotope's tabulated quadrupole moment Q (Stone, IAEA, INDC(NDS)-0833, 2021). A site's number counts its element's sites in the structure's order.", "Spin–orbit coupling is left out, which can move the gradients at and beside Ta. In our tests it moved some heavy elements' by next to nothing, and Bi's in Bi₂Se₃ by over half.", "The remaining notes are on the crystal's structure and ground state.", "The gap of a halide in r²SCAN+rVV10 is typically 25 to 35% too narrow, by our tests.", "With spin–orbit coupling a gap in r²SCAN+rVV10 is usually too narrow, so it needn't be nearer the real one than the gap without."], "caution": "Some of these results are doubtful; see the notes after them.", "structure": {"cell": {"a": 9.525, "c": 17.85}, "sites": [["Cs", "4f", "1/3", "2/3", 0.5492], ["La", "2c", "1/3", "2/3", 0.25], ["Ta", "12i", 0.0164, 0.1888, 0.1855], ["O", "6h", 0.1801, 0.8199, 0.25], ["Br", "6h", 0.7856, 0.2144, 0.25], ["Br", "12i", 0.019, 0.2237, 0.9156], ["Br", "12i", 0.075, 0.4715, 0.1161]], "relaxed_in": "r²SCAN+rVV10", "starting_structure": "a calculated one from the Materials Project"}, "values": {"sites": {"Cs": {"Vzz_1e21_V_per_m2": 0.64, "asymmetry": 0.0, "isotope": "133Cs", "quadrupole_coupling_size_MHz": 0.053, "highest_NQR_line_MHz": 0.011}, "La": {"Vzz_1e21_V_per_m2": 10.4, "asymmetry": 0.0, "isotope": "139La", "quadrupole_coupling_size_MHz": 51.8, "highest_NQR_line_MHz": 11.1}, "Ta": {"Vzz_1e21_V_per_m2": 30.4, "asymmetry": 0.47, "isotope": "181Ta", "quadrupole_coupling_size_MHz": 2330, "highest_NQR_line_MHz": 488}, "O": {"Vzz_1e21_V_per_m2": 1.77, "asymmetry": 0.92, "isotope": "17O", "quadrupole_coupling_size_MHz": 1.1, "highest_NQR_line_MHz": 0.294}, "Br1": {"Vzz_1e21_V_per_m2": -20.0, "asymmetry": 0.65, "Vzz_axis": "at 87° to its shortest bond (to Ta)", "isotope": "79Br", "quadrupole_coupling_size_MHz": 149, "highest_NQR_line_MHz": 79.8}, "Br2": {"Vzz_1e21_V_per_m2": -18.7, "asymmetry": 0.74, "Vzz_axis": "at 88° to its shortest bond (to Ta)", "isotope": "79Br", "quadrupole_coupling_size_MHz": 140, "highest_NQR_line_MHz": 76.1}, "Br3": {"Vzz_1e21_V_per_m2": 14.5, "asymmetry": 0.92, "Vzz_axis": "at 14° to its shortest bond (to Ta)", "isotope": "79Br", "quadrupole_coupling_size_MHz": 108, "highest_NQR_line_MHz": 61.4}}}, "ground_state": {"method": "r²SCAN+rVV10", "program": "dft", "energy_above_hull_meV_per_atom": 0, "magnetic_order": "none"}, "notes_on_the_results": {"notes": ["By Löwdin's projections, Br1's p orbital along the axis of Vzz holds 1.86 electrons, and the two across it 1.68 each on average; Br2's p orbital along the axis of Vzz holds 1.85 electrons, and the two across it 1.70 each on average; Br3's p orbital along the axis of Vzz holds 1.73 electrons, and the two across it 1.85 each on average. These counts move charge from anions to cations, so they compare only between sites with like neighbours, and to about 0.03 electron. In our tests an imbalance of under 0.2 electron followed the gradient poorly.", "Where the asymmetry is near 1, Vzz's sign and axis say little.", "The remaining notes are on the crystal's structure and ground state.", "The ground state's band edges weren't searched for again with spin–orbit coupling, so its gap with that may be too wide."]}, "run_times": {"this_property": ["r²SCAN+rVV10 single point with electric field gradients (54 atoms, 48 k-points): 39 s on 16 vCPUs (AMD EPYC).", "r²SCAN+rVV10 single point (54 atoms, 48 k-points): 46 s on 16 vCPUs (AMD EPYC).", "Together these used 23 vCPU-minutes."]}}